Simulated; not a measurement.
{"formula": "TmOI", "space_group": "P4/nmm", "property": "point defect", "of": {"defect": "O vacancy"}, "method": {"name": "DD-RSH-CAM supercell at one k-point, with the atoms held where r²SCAN+rVV10 left them after a search in PBEsol, and corrected for its size", "program": "VASP 6.6.1, with our DFT code for the band gap and the permittivities, and pydefect 0.10.1 for the correction", "known_error": "Seven anion vacancies' levels were 0.2 eV from measured ones on average."}, "notes": ["Charges from +2 to 0 were calculated, in a supercell of 48 atoms whose images lie 10.9 Å apart. There, at one mean-value k-point, away from Γ, VASP relaxed six defect structures with PBEsol, and then, with r²SCAN+rVV10, the best at each charge that the defect held. A relaxation stops, often at its first step in the second functional, once it is predicted to gain under 4 meV more in the first or 8 meV in the second, and that gain is counted. One that runs out of steps may have up to 50 meV left. The size correction (after Kumagai and Oba) uses a static permittivity of 5.8 to 15.6 by axis.", "VASP then ran DD-RSH-CAM on three of the defect's structures and on the perfect cell, with the atoms held. Those are the states that were stable in r²SCAN or might become so, and the hybrid hasn't tested any other charge. The valence-band top is the perfect cell's highest level, moved by r²SCAN's step from its k-point to the true top, and the gap of 5.0 eV is DD-RSH-CAM's by our DFT code. These values leave out spin–orbit coupling, which narrows the ground state's gap by 0.22 eV. The 4f electrons of Tm are held in the core, so any band edge, level or trapping that they would bring is left out. DD-RSH-CAM's share of exact exchange falls from 100% at short range to 22% at long range, which is the inverse of the crystal's electronic permittivity, and is half way between at 0.4 Å.", "In our tests on nine oxides of Zn, Cd or main-group metals, DD-RSH-CAM's gap was always wider than the measured one, by 0.7 eV on average. So this gap may be too wide, and levels may lie nearer one edge or both than is given.", "The remaining notes are on the crystal's structure and ground state.", "Tm is calculated as trivalent, with its 4f electrons held in the core, so their moment and levels are left out. Its PAW file is pslibrary's, regenerated with an added f projector that was set by agreement with VASP.", "Tm's empty 4f level may really lie below the conduction band, and narrow the gap.", "The gap in r²SCAN+rVV10 is usually too narrow, unless a real 4f level lies inside it.", "With spin–orbit coupling a gap in r²SCAN+rVV10 is usually too narrow, so it needn't be nearer the real one than the gap without.", "The ground state's values with spin–orbit coupling are our DFT code's without it, plus the changes that VASP finds in r²SCAN, since our DFT code can't add it with our PAW files that hold 4f electrons in the core."], "caution": "Some of these results are doubtful; see the notes after them.", "values": {"host_band_gap_eV": 4.98, "stable_charges": [2, 1, 0], "further_charges_may_be_stable": true, "transition_levels": [{"charges": "+2/+1", "above_valence_band_eV": 1.79, "below_conduction_band_eV": 3.19}, {"charges": "+1/0", "above_valence_band_eV": 2.87, "below_conduction_band_eV": 2.11}]}, "structure": {"origin_choice": 2, "cell": {"a": 3.85, "c": 9.156}, "sites": [["Tm", "2c", 0.25, 0.25, 0.1155], ["O", "2a", 0.75, 0.25, 0], ["I", "2c", 0.25, 0.25, 0.6786]], "relaxed_in": "r²SCAN+rVV10", "starting_structure": "a measured one from the Crystallography Open Database"}, "ground_state": {"method": "r²SCAN+rVV10", "program": "our DFT code", "energy_above_hull_meV_per_atom": 0, "magnetic_order_without_4f_moments": "none"}, "notes_on_the_results": {"notes": ["As the Fermi level rises through the gap, the defect's charge goes from +2 to +1, then 0. (+2/+1) lies 1.79 eV above the valence-band top and 3.19 eV below the conduction-band bottom. (+1/0) lies 2.87 eV above the valence-band top and 2.11 eV below the conduction-band bottom. No negative state was found to be stable in the gap.", "Counting from the valence-band top, the study from r²SCAN+rVV10's energies, in HSE06's gap of 4.3 eV, has (+2/+1) at 1.40 eV; (+1/0) at 2.46 eV. That puts (+2/+1) 2.87 eV and (+1/0) 1.81 eV below HSE06's conduction-band bottom.", "At a charge of +2, its 4 nearest Tm (at first 2.20 Å away) move about 0.25 Å outwards. At a charge of +1, with one unpaired electron and 86% of the atoms' spin on four Tm, its 4 nearest Tm (at first 2.20 Å away) move about 0.1 Å outwards. At a charge of 0, its 4 nearest Tm (at first 2.20 Å away) move by under 0.05 Å on average.", "No run was made at a negative charge, since the search stops where PBEsol shows no level of the defect's own for more electrons, so such a state isn't ruled out.", "The remaining notes are on the crystal's structure and ground state.", "Learned potentials relaxed some other structures of this formula and put them higher, and DFT didn't calculate them, so one may still be lower.", "The ground state's band edges weren't searched for again with spin–orbit coupling, so its gap with that may be too wide."]}, "run_times": {"this_property": ["Our DFT code, r²SCAN DFPT permittivity and Born charges with their ground state (6 atoms, 72 k-points, 480-point k-mesh for the field's response in a reduced basis, 1,536-point k-mesh for the sum of the electric susceptibility): 4.3 min on 4 vCPUs (AMD EPYC).", "Our DFT code, RPA@r²SCAN dielectric matrix at one q-point with its ground state (6 atoms, 4 k-points, 1,218 empty bands, 150 eV screening cutoff): 18 s on 16 vCPUs (Intel Xeon).", "Our DFT code, DD-RSH-CAM single point (6 atoms, 36 k-points): 13 s on 16 vCPUs (Intel Xeon).", "Our DFT code, DD-RSH-CAM's screened stand-in single point with band energies (6 atoms, 36 k-points, bands at 1 k-point): 17 s on 16 vCPUs (Intel Xeon).", "Our DFT code, r²SCAN single point, 2 runs (6 atoms): 8 s (294 k-points) and 10 s (72 k-points) on 4 vCPUs (Intel Xeon).", "Our DFT code, r²SCAN single point with band energies, 3 runs (6 atoms): from 6 s (72 k-points, bands at 13 k-points) to 8 s (72 k-points, bands at 65 k-points) on 4 vCPUs (Intel Xeon), summing to 20 s.", "Our DFT code, HSE06 single point with band energies (6 atoms, 36 k-points, bands at 1 k-point): 10 s on 16 vCPUs (AMD EPYC).", "Our DFT code, r²SCAN DFPT Γ-point phonons, permittivity and Born charges with their ground state (6 atoms, 72 k-points, 480-point k-mesh for the field's response in a reduced basis, 1,536-point k-mesh for the sum of the electric susceptibility): 11 min on 4 vCPUs (Intel Xeon).", "pydefect, finite-size charge corrections, 8 runs: 1 to 3 s each on 4 vCPUs, summing to 14 s.", "Its runs, timed or not, include those on the perfect crystal, and the semilocal search for the defect's structures."]}}